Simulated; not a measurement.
{"formula": "GdNi5", "space_group": "P6/mmm", "property": "relaxed structure and formation energy", "method": {"name": "r²SCAN", "program": "dft", "known_error": "On magnetic metals in our tests, it missed measured formation enthalpies by 0.08 eV per atom and volumes by 2% on average. Its competing phases and elements may have used one too. Put on one zero, their energies agreed within 0.13 meV per atom in nine of ten, but about one magnetic run in fifty ended in another state."}, "notes": ["A learned potential took the relaxation's first steps, and DFT finished it. No distortion of lower symmetry was looked for, except any that an order of spins or orbitals brings, so the crystal may be unstable against one.", "The hull is built from a list of measured and predicted phases of these elements, in the same method. Most of those were relaxed by a learned potential and then loosely by DFT, which in a few left the potential's cell as it was.", "In our tests the cohesive energies of 22 transition metals missed by 0.4 eV per atom on average, and a compound carries its elements' errors in proportion.", "The states at the Fermi level are averaged over about 0.1 eV.", "A label such as Ni1 counts that element's sites, in the structure's order.", "The formation energy is relative to ferromagnetic hcp Gd and ferromagnetic fcc Ni.", "Our list of phases has no other structure of this formula, so none was compared.", "r²SCAN can give a metal moments that are too large, or that the real one lacks, and can choose the wrong order."], "structure": {"cell": {"a": 4.859, "c": 3.917}, "sites": [["Gd", "1a", 0, 0, 0], ["Ni", "2c", "1/3", "2/3", 0], ["Ni", "3g", 0.5, 0, 0.5]], "relaxed_in": "r²SCAN", "before_relaxation": {"source": "a measured one from the Crystallography Open Database", "space_group": "P6/mmm", "cell": {"a": 4.909, "c": 3.965}, "sites": [["Gd", "1a", 0, 0, 0], ["Ni", "2c", "1/3", "2/3", 0], ["Ni", "3g", 0.5, 0, 0.5]]}}, "values": {"formation_energy_eV_per_atom": -0.274, "energy_above_hull_meV_per_atom": 0, "cohesive_energy_eV_per_atom": 4.82, "band_gap_eV": 0.0, "states_at_fermi_level_per_eV_per_atom": 0.71, "unenhanced_sommerfeld_coefficient_mJ_per_K2_per_mol_of_atoms": 1.67, "density_g_per_cm3": 9.34, "volume_Å3_per_atom": 13.35, "magnetic_order": "ferrimagnetic", "kind_of_order_is_decided_in_this_method": true, "net_moment_μB_per_formula_unit": 5.19, "dimensions_of_bonding": 3, "is_polar": false, "nearest_neighbours_Å": {"Ni–Ni": 2.41, "Gd–Ni": 2.81}, "neighbours": {"Gd": "18 Ni (6 at 2.81 and 12 at 3.12 Å)", "Ni1": "9 Ni (6 at 2.41 and 3 at 2.81 Å) and 3 Gd at 2.81 Å", "Ni2": "8 Ni (4 at 2.41 and 4 at 2.43 Å) and 4 Gd at 3.12 Å [icosahedron]"}, "shortest_distances_of_other_pairs_Å": {"Gd–Gd": 3.92}, "lowest_mixture_of_other_formulas": [{"formula": "Gd5Ni19", "space_group": "R-3m", "share_of_atoms": 0.596, "formation_energy_eV_per_atom": -0.302, "structure_is_by_analogy": true}, {"formula": "Gd2Ni17", "space_group": "P6_3/mmc", "share_of_atoms": 0.404, "formation_energy_eV_per_atom": -0.158, "structure_is_from": "the Materials Project"}], "energy_above_that_mixture_meV_per_atom": -30}, "measured": ["Measured at an unlisted temperature: a = 4.909 Å and c = 3.965 Å (Chuang et al., Journal of the Less-Common Metals 78, 219, 1981; COD 1523401). The relaxed volume is 3.2% smaller.", "The measured enthalpy of formation is −0.285 eV per atom, by direct synthesis calorimetry, taken here to be of the form with space group P6/mmm (Guo and Kleppa, Journal of Alloys and Compounds, 1995).", "The measured magnetic order of its Gd atoms is ferromagnetic, at low temperature (quoted by Hen et al., arXiv:1407.6825, 2014).", "The measured Curie temperature of its Gd atoms is about 32 K, by electrical resistivity, on a polycrystal (Bajorek and Chełkowska, Molecular Physics Reports, 2004).", "A measured enthalpy of formation is usually for about 298 K, and from the elements in their standard states. It includes zero-point motion and the heat that the compound and its elements take up from 0 K, which a calculated formation energy leaves out.", "A real order can be non-collinear, or repeat over a longer distance than any of the few arrangements that are calculated.", "Measured: density 9.07 g/cm³ (CaCu5 type, X-ray density from lattice constants).", "Measured: formation enthalpy -165 kJ/mol (powder, direct synthesis calorimetry).", "Measured: saturation moment per atom 1.033 μB.", "Measured: saturation moment per atom 1.02 μB (CaCu5 type, 1.4 K).", "Measured: saturation moment per atom 1.13 μB (CaCu5 type, saturation moment per rare earth ion, Ni non-magnetic).", "Measured: volume 13.79 Å³/atom (diffraction).", "Measured: volume 13.76 Å³/atom (diffraction)."], "notes_on_the_results": {"notes": ["The relaxed crystal is itself among the listed phases, one from the Materials Project, and the Materials Project or the COD lists a sample in its space group."]}, "run_times": {"relaxation_and_ground_state": ["r²SCAN single point, 7 runs (spin-polarised): from 8 s (6 atoms, 150 k-points) to 25 s (6 atoms, 1,300 k-points) on 4 vCPUs (AMD EPYC), summing to 1.9 min.", "r²SCAN single point (12 atoms, 320 k-points, spin-polarised, light settings): 15 s on 16 vCPUs (AMD EPYC).", "r²SCAN relaxation (6 atoms, 640 k-points, spin-polarised, 5 steps): 7 s on 16 vCPUs (AMD EPYC).", "r²SCAN single point, 10 runs (6 atoms, 640 k-points, spin-polarised, light settings): 26 s to 2.0 min each on 4 vCPUs (AMD EPYC), summing to 14 min.", "r²SCAN single point with band energies (6 atoms, 1,300 k-points, bands at 234 k-points, spin-polarised): 13 s on 16 vCPUs (AMD EPYC).", "Together these used 74 vCPU-minutes."]}}